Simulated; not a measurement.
{"formula": "YCoSn2", "space_group": "P-1", "property": "plasma frequency and Fermi velocity", "method": {"name": "r²SCAN", "program": "The DFT code and BoltzTraP2 26.3.1", "known_error": "In our tests on 28 metals, its plasma frequencies missed the measured ones by 13% in the median and were mostly too high, most of all in the magnets Fe and FeSn, at 1.7 and 2.6 times the measured."}, "notes": ["BoltzTraP2 interpolated the bands from 2378 irreducible k-points. The sums over the Fermi surface are at 300 K, without spin–orbit coupling. The plasma frequency is Drude's, unscreened. All electrons are taken to have one mean free path λ, which isn't calculated. Correlations that make electrons heavier are left out.", "These are the figures of the magnetic order that is given, and can change much with that order.", "The remaining notes are on the crystal's structure and ground state.", "r²SCAN puts the magnetic metals Cr, Fe and Co too low in energy beside many of their compounds, so one that has been made can seem unstable, most of all where that element is among its competing phases."], "caution": "The crystal's structure or ground state is in some doubt; see the notes after the results.", "values": {"plasma_frequency_eV": 1.82, "rms_fermi_velocity_1e5_m_per_s": 3.13, "resistivity_times_mean_free_path_1e-16_ohm_m2": 50.4, "lowest_plasma_frequency_eV": 1.29, "highest_plasma_frequency_eV": 2.2, "resistivity_times_mean_free_path_along_best_axis_1e-16_ohm_m2": 36.1, "resistivity_times_mean_free_path_along_worst_axis_1e-16_ohm_m2": 87.8}, "structure": {"cell": {"a": 4.345, "b": 4.382, "c": 9.36, "alpha": 97.13, "beta": 90.03, "gamma": 90.36}, "sites": [["Y", "2i", 0.249, 0.1922, 0.2394], ["Co", "2i", 0.2502, 0.2982, 0.6525], ["Sn", "2i", 0.2501, 0.7541, 0.5], ["Sn", "2i", 0.2506, 0.3369, 0.9168]], "relaxed_in": "r²SCAN", "starting_structure": "a guess, made by putting other elements into a structure that a learned potential had relaxed, and scaling its cell"}, "ground_state": {"method": "r²SCAN", "program": "dft", "energy_above_hull_meV_per_atom": 93, "magnetic_order": "antiferromagnetic"}, "notes_on_the_results": {"notes": ["The plasma frequency is 2.20 eV at 9° from the normal to the ac plane, 1.85 at 10° from a and 1.29 at 5° from c, with a root mean square of 1.82. On their own k-mesh, these sums have 0.29 states per eV and atom at the Fermi level.", "The resistivity times λ is 36.1 × 10⁻¹⁶ Ω m² at 13° from the normal to the ac plane, 49.0 at 14° from a and 87.8 at 6° from c, with a harmonic mean of 50.4.", "The remaining notes are on the crystal's structure and ground state.", "The crystal's structure is within 0.1 Å of space group P2_1/m.", "The crystal's relaxation began in space group Cmcm with 8 atoms in the primitive cell, and didn't keep that symmetry.", "Another structure of this formula, one from Alexandria in space group Cmcm, lies 14 meV per atom below the crystal.", "Only some starts reach its moments, and DFT often gives such a metal moments that the real one lacks, so this one's may not be real."]}, "run_times": {"this_property": ["r²SCAN single point with band energies, 12 runs (16 atoms, 280 k-points, spin-polarised): from 81 s to 3.4 min (both of those: bands at 475 k-points) on 16 vCPUs, summing to 29 min.", "BoltzTraP2, band interpolation and Boltzmann transport, 4 runs (16 atoms): from 3 s (16 bands, 122 irreducible k-points) to 23 s (16 bands, 2,378 irreducible k-points) on 4 vCPUs (Intel Xeon), summing to 35 s.", "Together these used 7.9 vCPU-hours."]}}